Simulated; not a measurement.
{"formula": "Ba3In2O5Se", "space_group": "P4/mmm", "property": "elastic stiffness", "method": {"name": "r²SCAN, from the stresses under strains of about 1% with the atoms relaxed, at 0 K", "program": "dft", "known_error": "In our tests of r²SCAN on semiconductors and insulators without moments, the bulk modulus was typically 6% from the measured one (167 crystals), and the shear modulus 4%, mostly too high (57)."}, "notes": ["The constants are the independent ones, in Voigt's notation, with x along a and y in the plane of a and b.", "The first three moduli are a polycrystal's, as Hill's means of Reuss's and Voigt's bounds, and they give the sound speeds and the Debye temperature. The hydrostatic bulk modulus is a single crystal's, in the limit of zero pressure. The minimum conductivity is Cahill's estimate of what vibrations alone would carry in the same solid fully disordered, at high temperature, and isn't the crystal's.", "An elastically stable crystal can still have unstable vibrations.", "The remaining notes are on the crystal's structure and ground state.", "The gap of an oxide of Zn, Cd, In or tetravalent Sn in r²SCAN is often half the real one."], "structure": {"cell": {"a": 4.224, "c": 11.701}, "sites": [["Ba", "1a", 0, 0, 0], ["Ba", "2g", 0, 0, 0.3453], ["In", "2h", 0.5, 0.5, 0.1772], ["O", "1c", 0.5, 0.5, 0], ["O", "4i", 0, 0.5, 0.2004], ["Se", "1d", 0.5, 0.5, 0.5]], "relaxed_in": "r²SCAN", "starting_structure": "a calculated one, made by putting other elements into a structure from the Materials Project or the Crystallography Open Database and relaxing it with the learned potential PET-OMat"}, "values": {"bulk_modulus_GPa": 80.9, "shear_modulus_GPa": 38.0, "young_modulus_GPa": 98.5, "poisson_ratio": 0.3, "elastically_stable": true, "elastic_constants_GPa": {"C11": 156, "C12": 91.1, "C13": 46.8, "C33": 93.3, "C44": 31.0, "C66": 63.8}, "density_g_per_cm3": 6.37, "hydrostatic_bulk_modulus_GPa": 75.7, "bulk_modulus_bounds_GPa": [75.7, 86.1], "shear_modulus_bounds_GPa": [36.1, 39.9], "universal_anisotropy_index": 0.67, "bulk_over_shear_modulus": 2.13, "young_moduli_along_x_y_z_GPa": [98.1, 98.1, 75.6], "linear_compressibilities_along_x_y_z_per_TPa": [2.49, 2.49, 8.22], "longitudinal_sound_speed_km_per_s": 4.54, "transverse_sound_speed_km_per_s": 2.44, "mean_sound_speed_km_per_s": 2.73, "debye_temperature_K": 304, "minimum_lattice_thermal_conductivity_W_per_m_K": 0.74}, "ground_state": {"method": "r²SCAN", "program": "dft", "energy_above_hull_meV_per_atom": 0, "magnetic_order": "none"}, "run_times": {"this_property": ["r²SCAN relaxation in a fixed cell for the elastic constants, 5 runs (11 atoms, 256 k-points): from 10 s (1 step) to 37 s (6 steps) on 16 vCPUs (AMD EPYC), summing to 2.0 min.", "r²SCAN single point for the elastic constants (11 atoms, 256 k-points): 15 s on 4 vCPUs (AMD EPYC).", "Together these used 33 vCPU-minutes."]}}